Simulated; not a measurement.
{"formula": "Cr2GeSe4", "space_group": "Pnma", "property": "relaxed structure and formation energy", "method": {"name": "r²SCAN", "program": "dft", "known_error": "On magnetic metals in our tests, it missed measured formation enthalpies by 0.08 eV per atom and volumes by 2% on average. Its competing phases and elements may have used any of our builds. Put on one zero, their energies agreed within 0.13 meV per atom in nine of ten, but about one magnetic run in fifty ended in another state."}, "notes": ["The hull is built from a list of measured and predicted phases of these elements, in the same method. Most of those were relaxed by a learned potential and then loosely by DFT, which in a few left the potential's cell as it was.", "In our tests the cohesive energies of 22 transition metals missed by 0.4 eV per atom on average, and a compound carries its elements' errors in proportion.", "The states at the Fermi level are averaged over about 0.1 eV.", "A label such as Cr1 counts that element's sites, in the structure's order.", "Our list of phases has no other structure of this formula, so none was compared.", "Without a U, r²SCAN can turn an insulating sulfide or selenide with moments into a metal, as r²SCAN did GaV₄S₈ in our tests, though most such metals had no gap in HSE06 either.", "r²SCAN can give a metal moments that are too large, or that the real one lacks, and can choose the wrong order."], "structure": {"cell": {"a": 12.556, "b": 7.452, "c": 6.584}, "sites": [["Cr", "4a", 0, 0, 0], ["Cr", "4c", 0.2343, 0.25, 0.4845], ["Ge", "4c", 0.3911, 0.25, 0.9086], ["Se", "4c", 0.0703, 0.25, 0.7505], ["Se", "4c", 0.4146, 0.25, 0.3155], ["Se", "8d", 0.175, 0.0104, 0.2038]], "relaxed_in": "r²SCAN", "before_relaxation": {"source": "a guess, made by putting other elements into another crystal's structure, and relaxing or resizing it with learned potentials", "space_group": "Pnma", "cell": {"a": 12.622, "b": 7.42, "c": 6.519}, "sites": [["Cr", "4a", 0, 0, 0], ["Cr", "4c", 0.2338, 0.25, 0.4893], ["Ge", "4c", 0.3981, 0.25, 0.9084], ["Se", "4c", 0.0753, 0.25, 0.7567], ["Se", "4c", 0.413, 0.25, 0.3119], ["Se", "8d", 0.1734, 0.0101, 0.2077]]}}, "values": {"formation_energy_eV_per_atom": -0.553, "energy_above_hull_meV_per_atom": 118, "cohesive_energy_eV_per_atom": 3.55, "band_gap_eV": 0.0, "states_at_fermi_level_per_eV_per_atom": 0.4, "unenhanced_sommerfeld_coefficient_mJ_per_K2_per_mol_of_atoms": 0.94, "density_g_per_cm3": 5.31, "volume_Å3_per_atom": 22.0, "magnetic_order": "ferromagnetic", "kind_of_order_is_decided_in_this_method": true, "net_moment_μB_per_formula_unit": 6.01, "dimensions_of_bonding": 3, "is_polar": false, "nearest_neighbours_Å": {"Cr–Se": 2.47, "Ge–Se": 2.48}, "neighbours": {"Cr1": "6 Se (2 at 2.47, 2 at 2.58 and 2 at 2.64 Å) [CrSe₆ octahedron, angles 85 to 95°]", "Cr2": "6 Se at 2.52 to 2.70 Å [CrSe₆ octahedron, angles 82 to 104°]", "Ge": "4 Se (1 at 2.48, 2 at 2.50 and 1 at 2.70 Å) [GeSe₄, with angles of 94, 102, 109 and 125°]", "Se1": "1 Ge at 2.48 Å and 3 Cr (2 at 2.64 and 1 at 2.70 Å)", "Se2": "3 Cr (2 at 2.47 and 1 at 2.52 Å) and 1 Ge at 2.70 Å", "Se3": "1 Ge at 2.50 Å and 3 Cr (1 at 2.58, 1 at 2.67 and 1 at 2.68 Å)"}, "shortest_distances_of_other_pairs_Å": {"Cr–Ge": 3.42, "Cr–Cr": 3.73}, "lowest_mixture_of_other_formulas": [{"formula": "Cr2Se3", "space_group": "R-3", "share_of_atoms": 0.476, "formation_energy_eV_per_atom": -0.834, "structure_is_from": "the Materials Project"}, {"formula": "CrGeSe3", "space_group": "R-3", "share_of_atoms": 0.476, "formation_energy_eV_per_atom": -0.577, "structure_is_by_analogy": true}, {"formula": "Ge", "share_of_atoms": 0.048}], "energy_above_that_mixture_meV_per_atom": 118}, "notes_on_the_results": {"notes": ["DFT reaches this structure both by itself and after a learned potential has taken the relaxation's first steps. No distortion of lower symmetry was looked for, except any that an order of spins or orbitals brings, so the crystal may be unstable against one.", "Through its 6 Se, Cr1 shares edges with 4 Cr and 2 Ge, and corners with 4 Cr (Cr–Se–Cr 128 to 131°) and 2 Ge. Through its 6 Se, Cr2 shares edges with 2 Cr and 1 Ge, and corners with 8 Cr (Cr–Se–Cr 128 to 138°) and 4 Ge. Through its 4 Se, Ge shares edges with 3 Cr, and corners with 6 Cr.", "The formation energy is relative to antiferromagnetic bcc Cr, diamond Ge and trigonal Se.", "The relaxed crystal is itself among the listed phases, one built by analogy with a form of Mn₂GeSe₄."]}, "run_times": {"relaxation_and_ground_state": ["The learned potential PET-OMat, first guess at the structure, which DFT may not use (28 atoms): 11 s on 4 vCPUs (AMD EPYC).", "r²SCAN single point, 2 runs (28 atoms, 18 k-points, spin-polarised): 58 to 64 s each on 4 vCPUs (Intel Xeon).", "r²SCAN single point, 21 runs (spin-polarised): from 32 s (28 atoms, 96 k-points, light settings) to 3.0 min (28 atoms, 150 k-points) on 16 vCPUs (Intel Xeon), summing to 29 min.", "r²SCAN relaxation, 3 runs (28 atoms, spin-polarised): from 71 s (36 k-points, 6 steps) to 5.0 min (64 k-points, 8 steps) on 16 vCPUs (Intel Xeon), summing to 7.6 min.", "r²SCAN single point with band energies, 2 runs (28 atoms, 144 k-points, spin-polarised): 1.8 min (bands at 18 k-points) and 3.8 min (bands at 102 k-points) on 16 vCPUs (Intel Xeon).", "Together these used 11 vCPU-hours."]}}